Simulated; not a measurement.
{"formula": "ZnSn2Se4", "space_group": "C2", "property": "orbital make-up of the electronic states", "method": {"name": "r²SCAN+rVV10, with Löwdin's projections of the states", "program": "our DFT code", "known_error": "In our tests on 61 crystals, our DFT code and VASP agreed within 0.05 eV on a centre and 1 point on a share nine times in ten, but another choice of orbitals often changes a share by 10 to 60% of itself, and typically moves a centre by 0.1 eV, or by 0.3 for an early metal's d and 0.7 for a metal's p."}, "notes": ["Our DFT code projects the states on free atoms' orbitals, made orthogonal by Löwdin's method, and our own script averages over energy, so counts and shares are approximate.", "A shell's centre is the mean energy of the middle 80% of its filled states, over all its element's atoms, and its marks are the means around their 10% and 90% points. Its count includes its share of the bonds, so a formally empty shell has one too.", "In our tests against measurement (in arXiv:1505.05245 and arXiv:2007.11150), r²SCAN put the d states of Zn and Cd 1.6 to 3.2 eV too high.", "Energies are from the valence-band top, and states are counted down to −17 eV. A shell may have gaps between its marks, so its centre is a mean and needn't be a level. Weight in a distant band can pull a mark far out, and the centre too.", "The shares of the highest filled and the lowest empty state are means over any states that are degenerate with them. Those within 0.3 eV can differ, since a flatter band nearby can outweigh that state.", "The rest of the states lies in shells that aren't named, such as most elements' outer s, or in no orbital, as between the atoms. Most metals' empty p shells aren't projected on, so their neighbours' counts and shares take in part of that weight.", "These states are calculated without spin–orbit coupling, which would split Se 4p and Sn 5p."], "caution": "The crystal's structure or ground state is in some doubt; see the notes after the results.", "structure": {"cell": {"a": 8.092, "b": 9.977, "c": 6.256, "beta": 127.75}, "sites": [["Zn", "2a", 0, 0, 0], ["Sn", "2b", 0, 0.2877, 0.5], ["Sn", "2b", 0, 0.749, 0.5], ["Se", "4c", 0.2312, 0.8726, 0.9487], ["Se", "4c", 0.2304, 0.0944, 0.4684]], "relaxed_in": "r²SCAN+rVV10", "starting_structure": "a calculated one from the Alexandria database"}, "values": {"filled_shells": {"Zn 3d": {"electrons_per_atom": 10.0, "centre_eV": -7.27, "lower_mark_eV": -7.6, "upper_mark_eV": -6.9}, "Sn 5s": {"electrons_per_atom": 1.6, "centre_eV": -7.24, "lower_mark_eV": -12.3, "upper_mark_eV": -1.7}, "Sn 5p": {"electrons_per_atom": 1.9, "centre_eV": null, "lower_mark_eV": null, "upper_mark_eV": -1.7}, "Se 4p": {"electrons_per_atom": 4.6, "centre_eV": -3.14, "lower_mark_eV": -6.3, "upper_mark_eV": -1.4}}, "shares_within_0.3_eV_of_the_valence_band_top_percent": {"Se 4p": 59, "Sn 5s": 23, "Sn 5p": 13, "the rest": 4}, "shares_within_0.3_eV_of_the_conduction_band_bottom_percent": {"Se 4p": 37, "Sn 5p": 27, "Sn 5s": 24, "the rest": 12}, "shares_of_the_highest_filled_state_percent": {"Se 4p": 64, "Sn 5s": 27, "Sn 5p": 6, "the rest": 3}, "shares_of_the_lowest_empty_state_percent": {"Sn 5p": 36, "Se 4p": 27, "Sn 5s": 23, "the rest": 13}}, "ground_state": {"method": "r²SCAN+rVV10", "program": "our DFT code", "energy_above_hull_meV_per_atom": 112, "magnetic_order": "none"}, "notes_on_the_results": {"notes": ["Part of Sn 5p lies far down, among the s bands, which pull its lower mark down to −13.6 eV, and can pull its centre too, which comes out at −5.18 eV, so neither is given as a value.", "The remaining notes are on the crystal's structure and ground state.", "In r²SCAN+rVV10, a gap as narrow as this crystal's is often half the real one, or less."]}, "run_times": {"this_property": ["Our DFT code, r²SCAN+rVV10 single point with density of states (7 atoms, 6×6×6 k-mesh, 11×11×11 k-mesh for the density of states): 38 s on 16 vCPUs (AMD EPYC)."]}}